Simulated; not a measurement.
{"formula": "Na6FeF8", "space_group": "Immm", "property": "Bader charges", "method": {"name": "r²SCAN+U (U = 2.5 eV on Fe), with Bader's analysis of the density", "program": "our DFT code", "known_error": "In our tests on over 100 crystals, our DFT code's and VASP's mean charges of an element differed by 0.01 e in the median, and by about 0.3 e at most, in perchlorates, where our DFT code's match a calculation with all the electrons."}, "notes": ["A Bader charge is not an oxidation state: in a salt it's usually smaller, and in an alloy it also counts how the atoms share the space.", "Our own script averages the atoms' charges, and gives any maximum of the density on a bond between two like atoms of a non-metal or metalloid to those atoms.", "The remaining notes are on the crystal's structure and ground state.", "In our tests on five chlorides and bromides, the gap in r²SCAN with a U was up to 1.5 eV too narrow. We have tested no fluoride, whose gap may be several eV too narrow.", "r²SCAN+U can choose the wrong magnetic order, or give one to a crystal that really has none.", "With a U, an order of the d orbitals can distort a crystal far more than it really does."], "caution": "The crystal's structure or ground state is in some doubt; see the notes after the results.", "values": {"mean_charges_e": {"Na": 0.9, "Fe": 1.55, "F": -0.87}, "mean_basin_volumes_Å3": {"Na": 8.0, "Fe": 9.3, "F": 16.7}}, "structure": {"cell": {"a": 6.467, "b": 6.53, "c": 9.21}, "sites": [["Na", "2a", 0, 0, 0], ["Na", "2c", 0.5, 0.5, 0], ["Na", "8k", 0.25, 0.25, 0.25], ["Fe", "2b", 0, 0.5, 0.5], ["F", "4i", 0, 0, 0.2493], ["F", "4j", 0.5, 0, 0.2282], ["F", "8n", 0.2778, 0.2259, 0]], "relaxed_in": "r²SCAN+U (U = 2.5 eV on Fe)", "starting_structure": "a calculated one, made by putting other elements into a structure from the Materials Project or the Crystallography Open Database and relaxing it with the learned potential PET-OMat"}, "ground_state": {"method": "r²SCAN+U", "program": "our DFT code", "energy_above_hull_meV_per_atom": 11, "magnetic_order": "ferromagnetic", "kind_of_order_is_decided_in_this_method": false}, "notes_on_the_results": {"notes": ["The remaining notes are on the crystal's structure and ground state.", "The crystal's structure is within 0.1 Å of space group Fm-3m.", "The crystal's relaxation began in space group Fm-3m with 15 atoms in the primitive cell, and didn't keep that symmetry.", "The magnetic order is undecided, since the lowest states are too close to rank with confidence.", "The gap depends on the order: in r²SCAN+U and on the same k-points, another state, with opposed spins and no net moment, has a gap that is 0.09 eV wider."]}, "run_times": {"this_property": ["Our DFT code, r²SCAN+U single point with Bader charges (15 atoms, 192 k-points, spin-polarised): 22 s on 16 vCPUs (Intel Xeon)."]}}